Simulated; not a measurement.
{"formula": "BaSnTeO6", "space_group": "P312", "property": "Pockels effect", "method": {"name": "r²SCAN perturbation theory for χ⁽²⁾, the Raman tensors, the Born charges and the vibrations at Γ, in a clamped cell at 0 K and at low optical frequency", "program": "The DFT code, with our own scripts for combining those by Veithen, Gonze and Ghosez's formula", "known_error": "In our tests on ten bulk crystals with gaps over 1.5 eV in r²SCAN, a main entry was typically 16% from the measured one and 0.6 to 1.3 times it, but three or four times off against films of AlN and GaN, and other entries were rougher."}, "notes": ["r is in Voigt's notation, with x along a and z along c. Symmetry gives the entries that aren't listed, and all change sign in the inverted crystal.", "Each largest value is over all polarisations of the light and directions of the field. The field's sense, which isn't given, is the one that makes r positive, and its parts' signs follow that.", "A field E changes the refractive index n by −n³rE/2.", "The values leave out spin–orbit coupling.", "The remaining notes are on the crystal's structure and ground state.", "The gap in r²SCAN is typically 20 to 30% too narrow, by our tests."], "values": {"largest_r_pm_per_V": 0.27, "largest_n3r_pm_per_V": 1.56, "largest_n3r_over_the_permittivity_along_the_field_pm_per_V": 0.16, "of_the_largest_r": {"light_polarised": "at θ = 53° from z and φ = 0° from x", "field": "at θ = 90° from z and φ = 90° from x", "electrons_part_pm_per_V": -0.08, "ions_part_pm_per_V": 0.35, "clamped_permittivity_along_the_field": 10.1, "vibrations_that_give_most": [{"frequency_cm-1": 92, "part_pm_per_V": 0.48, "kinetic_energy": "71% on Ba and 10% on Te"}, {"frequency_cm-1": 323, "part_pm_per_V": -0.22, "kinetic_energy": "48% on O, 40% on Te and 12% on Sn"}, {"frequency_cm-1": 656, "part_pm_per_V": -0.17, "kinetic_energy": "96% on O"}]}, "r_pm_per_V": {"r41": 0.2, "r22": 0.12}, "electrons_parts_pm_per_V": {"r41": 0.0, "r22": -0.13}, "ions_parts_pm_per_V": {"r41": 0.2, "r22": 0.25}, "refractive_indices_for_light_polarised": {"across c": 1.838, "along c": 1.71}}, "structure": {"cell": {"a": 5.352, "c": 5.778}, "sites": [["Ba", "1a", 0, 0, 0], ["Sn", "1d", "1/3", "2/3", 0.5], ["Te", "1f", "2/3", "1/3", 0.5], ["O", "6l", 0.3922, 0.0184, 0.6927]], "relaxed_in": "r²SCAN", "starting_structure": "a calculated one, made by putting other elements into a structure from the Materials Project or the Crystallography Open Database and relaxing it with the learned potential PET-OMat"}, "ground_state": {"method": "r²SCAN", "program": "dft", "energy_above_hull_meV_per_atom": 0, "magnetic_order": "none"}, "notes_on_the_results": {"notes": ["The electrons' response keeps r²SCAN's own gap, which is about 3.5 eV on its k-mesh, though a mesh can miss the band edges. The cell is clamped, as above its acoustic resonances, so the part that a piezoelectric strain adds is left out.", "The product n³r is largest for about the same light and field as r.", "The ratio of n³r to the clamped permittivity along the field is largest for about the same light and field as r."]}, "run_times": {"this_property": ["r²SCAN DFPT Raman tensors and χ⁽²⁾ with their ground state (9 atoms, 3×3×3 k-mesh, 4×4×4 k-mesh for the density and further k-points of its own for the field's response): 22 s on 16 vCPUs (AMD EPYC).", "r²SCAN DFPT Γ-point phonons, permittivity and Born charges with their ground state (9 atoms, 81 k-points, further k-points of its own for the field's response): 16 s on 16 vCPUs (AMD EPYC).", "Together these used 10 vCPU-minutes."]}}